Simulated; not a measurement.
{"series": "Capture at the levels of Sn_C–C_i in diamond", "what_changes": "the charge", "about": "These values are gathered from the members' own records, and the series may have further members that aren't given here. A pair of members is compared in the methods that have both. The methods disagree on it if two put it in opposite orders, each by more than any stated margin, and it's otherwise too close to tell if one is within that margin. Signs are counted likewise. A percentage is null where the mean size is within the margin. Agreement between methods doesn't show that they're right.", "quantities": [{"quantity": "the level above the valence band, in eV", "methods_and_checks": ["DFT, in supercells of 120 to 224 sites, with the screened hybrid HSE06, r²SCAN with 1/ε∞ of exact exchange (DD-r²SCAN), the middle-range hybrid HISS and plain r²SCAN. Each has its own band edges and its own curves, along the line between the two charges' minima. A small v is a vacancy. HSE06's levels passed their lab check, missing 55 measured ones, mostly in Si, Ge and GaN, by 0.13 eV on average (10% of the gap), while HISS's and r²SCAN's failed it. HSE06's differences within a host missed by 0.14 eV, nearly their own mean size, its only three in oxides were about 0.4 eV too shallow, and no gate oxide or silicon nitride was checked."], "members": [{"member": "(+1/0)", "note": "Its own record has further notes.", "HSE06": 1.15, "DD-r²SCAN": 1.16, "HISS": 1.29, "r²SCAN": 0.72}, {"member": "(-1/-2)", "note": "Its own record has further notes.", "HSE06": 3.25, "DD-r²SCAN": 3.38, "HISS": 3.59, "r²SCAN": 2.79}], "agreement": {"margin": 0.03, "all methods": {"on_each_member's_sign": {"agree": 2, "disagree": 0}, "on_each_pair's_order": {"agree": 1, "disagree": 0}}, "DD-r²SCAN against HSE06": {"on_each_member's_sign": {"agree": 2, "disagree": 0}, "on_each_pair's_order": {"agree": 1, "disagree": 0}, "mean_difference": 0.07, "mean_absolute_difference_as_percent_of_the_mean_size": 3.2, "mean_absolute_difference_in_changes_between_members_as_percent_of_their_mean_size": 5.7}, "HISS against HSE06": {"on_each_member's_sign": {"agree": 2, "disagree": 0}, "on_each_pair's_order": {"agree": 1, "disagree": 0}, "mean_difference": 0.24, "mean_absolute_difference_as_percent_of_the_mean_size": 10.9, "mean_absolute_difference_in_changes_between_members_as_percent_of_their_mean_size": 9.5}, "r²SCAN against HSE06": {"on_each_member's_sign": {"agree": 2, "disagree": 0}, "on_each_pair's_order": {"agree": 1, "disagree": 0}, "mean_difference": -0.445, "mean_absolute_difference_as_percent_of_the_mean_size": 20.2, "mean_absolute_difference_in_changes_between_members_as_percent_of_their_mean_size": 1.4}}}, {"quantity": "the mean of the two charges' relaxation energies, in eV", "methods_and_checks": ["DFT, in supercells of 120 to 224 sites, with the screened hybrid HSE06, r²SCAN with 1/ε∞ of exact exchange (DD-r²SCAN), the middle-range hybrid HISS and plain r²SCAN. Each has its own band edges and its own curves, along the line between the two charges' minima. A small v is a vacancy. These missed their lab check: 20 in HSE06, mostly in GaN, were too large by 0.17 eV on average (53% of their mean), as an offset and not a factor, though changes within a host were good to 28%."], "members": [{"member": "(+1/0)", "note": "Its own record has further notes.", "HSE06": 0.34, "DD-r²SCAN": 0.36, "HISS": 0.49, "r²SCAN": 0.24}, {"member": "(-1/-2)", "note": "Its own record has further notes.", "HSE06": 0.25, "DD-r²SCAN": 0.28, "HISS": 0.35, "r²SCAN": 0.19}], "agreement": {"margin": 0.03, "all methods": {"on_each_member's_sign": {"agree": 2, "disagree": 0}, "on_each_pair's_order": {"agree": 1, "disagree": 0}}, "DD-r²SCAN against HSE06": {"on_each_member's_sign": {"agree": 2, "disagree": 0}, "on_each_pair's_order": {"agree": 1, "disagree": 0}, "mean_difference": 0.025, "mean_absolute_difference_as_percent_of_the_mean_size": 8.5, "mean_absolute_difference_in_changes_between_members_as_percent_of_their_mean_size": 11.1}, "HISS against HSE06": {"on_each_member's_sign": {"agree": 2, "disagree": 0}, "on_each_pair's_order": {"agree": 1, "disagree": 0}, "mean_difference": 0.125, "mean_absolute_difference_as_percent_of_the_mean_size": 42.4, "mean_absolute_difference_in_changes_between_members_as_percent_of_their_mean_size": 55.6}, "r²SCAN against HSE06": {"on_each_member's_sign": {"agree": 2, "disagree": 0}, "on_each_pair's_order": {"agree": 1, "disagree": 0}, "mean_difference": -0.08, "mean_absolute_difference_as_percent_of_the_mean_size": 27.1, "mean_absolute_difference_in_changes_between_members_as_percent_of_their_mean_size": 44.4}}}]}